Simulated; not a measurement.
{"formula": "CdSc2S4", "space_group": "Fd-3m", "property": "relaxed structure and ground state", "method": {"name": "r²SCAN", "program": "VASP 6.6.1", "in_general": "The crystal is relaxed with density functional theory in VASP, a plane-wave PAW code, using r²SCAN, a meta-GGA functional, with spin. DFT starts from a learned potential's guess (PET-MAD or PET-OMat) where that lies near the starting structure, and from the starting structure too where the guess goes far. A few collinear magnetic orders are tried wherever a moment survives, and the relaxation keeps the starting symmetry unless such an order lowers it. All this is at 0 K, for perfectly ordered crystals, without zero-point energy, spin–orbit coupling, a Hubbard U or long-range dispersion forces. VASP gives the energies, forces and stresses, and our own optimiser moves the atoms and the cell, with the stress corrected for the finite cutoff."}, "values": {"volume_Å3_per_atom": 22.31, "density_g_per_cm3": 3.52, "formation_energy_eV_per_atom": -1.826, "cohesive_energy_eV_per_atom": 4.8, "band_gap_eV": 1.36, "least_direct_gap_eV": 1.36, "magnetic_order": "none"}, "structure": {"origin_choice": 2, "cell": {"a": 10.77}, "sites": [["Cd", "8a", 0.125, 0.125, 0.125], ["Sc", "16d", 0.5, 0.5, 0.5], ["S", "32e", 0.2602, 0.2602, 0.2602]], "relaxed_in": "r²SCAN", "starting_structure": "a calculated one from the Materials Project", "before_relaxation": {"space_group": "Fd-3m", "origin_choice": 2, "cell": {"a": 10.79}, "sites": [["Cd", "8a", 0.125, 0.125, 0.125], ["Sc", "16d", 0.5, 0.5, 0.5], ["S", "32e", 0.2603, 0.2603, 0.2603]]}}, "notes_on_the_results": {"notes": ["Relaxed CdSc₂S₄: space group Fd-3m, 14 atoms in the primitive cell, 22.31 Å³ per atom, 3.52 g/cm³", "Neighbours: Cd has 4 S at 2.52 Å [CdS₄ tetrahedron]. Sc has 6 S at 2.59 Å [ScS₆ octahedron, angles 85 to 95°]. S has 1 Cd at 2.52 Å and 3 Sc at 2.59 Å. The shortest Sc–Sc distance is 3.81 Å.", "Formation energy: −1.826 eV per atom, from hcp Cd (space group P6_3/mmc), hcp Sc (space group P6_3/mmc, ferromagnetic in r²SCAN, unlike the real metal; the moments lower it by about 40 meV per atom) and orthorhombic S₈ (space group Fddd).", "Magnetism: no moments survive from a start with parallel spins.", "Band gap (r²SCAN): 1.36 eV, direct, at Γ."]}, "run_times": {"this_calculation": ["VASP, r²SCAN single point, 2 runs (14 atoms): 2.2 min (4×4×4 k-mesh) and 2.5 min (16 k-points, spin-polarised, light settings) on 4 vCPUs (AMD EPYC).", "The learned potential PET-OMat, finite-difference Hessian to precondition DFT's relaxation (14 atoms): 13 s on 4 vCPUs (Intel Xeon).", "VASP, r²SCAN relaxation (14 atoms, 16 k-points, 3 steps): 4.1 min on 4 vCPUs (Intel Xeon).", "VASP, r²SCAN single point with band energies (14 atoms, 3×3×3 k-mesh, bands at 22 k-points): 8.2 min on 4 vCPUs (Intel Xeon).", "Together these used 69 vCPU-minutes."]}}